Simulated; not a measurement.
{"formula": "LiPdH2F8", "space_group": "P-1", "property": "effective masses", "method": {"name": "r²SCAN+rVV10 without spin–orbit coupling or phonons, as the bare bands' conductivity masses, averaged over each edge's carriers at 300 K", "program": "The DFT code and BoltzTraP2 26.3.1"}, "notes": ["A carrier's mass is the harmonic mean over directions.", "The distance to the next band is the least at one k-point, among the states within 0.1 eV of the edge.", "A density-of-states mass is that of one band with both spins which would hold as many carriers.", "The moments are held in their order, which a real crystal may have lost at 300 K. Another order, even of nearly the same energy, can halve or double a heavy mass.", "Coordinates of k are in the reciprocal axes of the conventional cell.", "The remaining notes are on the crystal's structure and ground state.", "Without a U, the gap in r²SCAN+rVV10 of a compound with moments on an open d shell can be several times too narrow.", "r²SCAN+rVV10 can choose the wrong magnetic order, or give one to a crystal that really has none."], "caution": "Some of these results are doubtful; see the notes after them.", "structure": {"cell": {"a": 4.465, "b": 4.8, "c": 6.017, "alpha": 81.35, "beta": 89.01, "gamma": 89.14}, "sites": [["Li", "1a", 0, 0, 0], ["Pd", "1b", 0, 0, 0.5], ["H", "2i", 0.2534, 0.4961, 0.8522], ["F", "2i", 0.2344, 0.8225, 0.7463], ["F", "2i", 0.2329, 0.8602, 0.2786], ["F", "2i", 0.2346, 0.3192, 0.474], ["F", "2i", 0.2587, 0.3233, 0.9528]], "relaxed_in": "r²SCAN+rVV10", "starting_structure": "a calculated one from the Alexandria database"}, "values": {"electron_mass_mₑ": 9.1, "electron_masses_by_direction_mₑ": {"at 5° from b": 4.1, "at 6° from the normal to the bc plane": 19, "at 3° from the normal to the ab plane": 31}, "electron_density_of_states_mass_mₑ": 6.3, "effective_density_of_conduction_states_at_300_K_per_cm3": 4e+20, "conduction_bottom_at": "zone-boundary point k = (0.5, 0, 0.5)", "distance_to_the_next_conduction_band_of_its_spin_eV": 2.38, "distance_to_the_conduction_bottom_of_the_other_spin_eV": 2.23, "hole_mass_mₑ": 8.2, "hole_masses_by_direction_mₑ": {"at 6° from b": 4.0, "at 12° from [101]": 16, "at 16° from [10−1]": 19}, "hole_density_of_states_mass_mₑ": 10, "effective_density_of_valence_states_at_300_K_per_cm3": 8.3e+20, "valence_top_at": "near k = (0, 0.31, 0.1)", "distance_to_the_next_valence_band_of_its_spin_eV": 0.23, "distance_to_the_valence_top_of_the_other_spin_eV": 0.21}, "ground_state": {"method": "r²SCAN+rVV10", "program": "dft", "energy_above_hull_meV_per_atom": 27, "magnetic_order": "ferromagnetic", "kind_of_order_is_decided_in_this_method": false}, "notes_on_the_results": {"notes": ["HSE06 puts the valence top near k = (0.02, 0.27, 0.18), so the holes' masses may differ from these.", "The gap of these bands, 0.20 eV, is well under HSE06's, 1.60, so their edges may be other states than the real ones, or have other shapes.", "The remaining notes are on the crystal's structure and ground state.", "The magnetic order is undecided, since the lowest states are too close to rank with confidence."], "on_the_method": {"known_error": "We have no test on magnets or on bands as narrow as its electrons' and holes', whose masses depend strongly on the functional, and whose real carriers often hop as small polarons."}}, "run_times": {"this_property": ["r²SCAN+rVV10 single point with band energies, 5 runs (12 atoms, 320 k-points, spin-polarised): from 9 s (bands at 1 k-point) to 31 s (bands at 320 k-points) on 16 vCPUs, summing to 90 s.", "BoltzTraP2, band interpolation and Boltzmann transport (12 atoms, 5 bands, 480 irreducible k-points): 6 s on 4 vCPUs (Intel Xeon).", "Together these used 24 vCPU-minutes."]}}